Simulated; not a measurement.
{"formula": "RbCmCl4", "space_group": "P-1", "property": "electric field gradients and quadrupole couplings", "method": {"name": "r²SCAN+rVV10", "program": "dft", "known_error": "In our tests on 74 crystals, none a known magnet or with a U, 83 quadrupole couplings lay typically 10% from the measured ones, but small ones can be far off, and in four salts with nearly degenerate d orbitals Fe's Mössbauer splittings were mostly 1.6 to 3 times too large."}, "notes": ["The gradients are for atoms at rest. Vzz is the tensor's principal value of largest size. A coupling is the size of eQVzz/h, for the isotope's tabulated quadrupole moment Q (Stone, IAEA, INDC(NDS)-0833, 2021). A site's number counts its element's sites in the structure's order.", "Spin–orbit coupling is left out, which can move the gradients at and beside Cm. In our tests it moved some heavy elements' by next to nothing, and Bi's in Bi₂Se₃ by over half.", "The gradients are those of the magnetic state, whose order, uneven filling of the orbitals or slight distortion can give a site a gradient or an asymmetry that the structure's symmetry forbids. Where it makes a site's atoms differ, the largest is given. An NQR line leaves out the hyperfine field of that order, which would split it.", "The remaining notes are on the crystal's structure and ground state.", "Rough estimates, from structures that learned potentials relaxed, put some other structures of this formula higher, and DFT didn't calculate them.", "Nearly all the compounds of Cm from which the hull is built are copies of like elements' compounds, so a missing competing phase is likelier than usual.", "The gap of a halide in r²SCAN+rVV10 is typically 25 to 35% too narrow, by our tests.", "With spin–orbit coupling a gap in r²SCAN+rVV10 is usually too narrow, so it needn't be nearer the real one than the gap without.", "r²SCAN+rVV10 can choose the wrong magnetic order, or give one to a crystal that really has none."], "caution": "Some of these results are doubtful; see the notes after them.", "values": {"sites": {"Rb": {"Vzz_1e21_V_per_m2": -2.49, "asymmetry": 0.66, "isotope": "87Rb", "quadrupole_coupling_size_MHz": 8.03, "highest_NQR_line_MHz": 4.3}, "Cm": {"Vzz_1e21_V_per_m2": null}, "Cl1": {"Vzz_1e21_V_per_m2": -5.93, "asymmetry": 0.12, "Vzz_axis": "at 86° to its shortest bond (to Cm)", "isotope": "35Cl", "quadrupole_coupling_size_MHz": 11.7, "highest_NQR_line_MHz": 5.88}, "Cl2": {"Vzz_1e21_V_per_m2": -3.91, "asymmetry": 0.89, "Vzz_axis": "at 84° to its shortest bond (to Cm)", "isotope": "35Cl", "quadrupole_coupling_size_MHz": 7.73, "highest_NQR_line_MHz": 4.35}, "Cl3": {"Vzz_1e21_V_per_m2": 3.58, "asymmetry": 0.64, "Vzz_axis": "towards a neighbouring Cm", "isotope": "35Cl", "quadrupole_coupling_size_MHz": 7.08, "highest_NQR_line_MHz": 3.77}, "Cl4": {"Vzz_1e21_V_per_m2": -4.58, "asymmetry": 0.62, "Vzz_axis": "at 88° to its shortest bond (to Cm)", "isotope": "35Cl", "quadrupole_coupling_size_MHz": 9.04, "highest_NQR_line_MHz": 4.8}}}, "structure": {"cell": {"a": 6.454, "b": 6.811, "c": 8.01, "alpha": 90, "beta": 93.73, "gamma": 98.89}, "sites": [["Rb", "2i", 0.2268, 0.2791, 0.0426], ["Cm", "2i", 0.1987, 0.7931, 0.4432], ["Cl", "2i", 0.0916, -0.0007, 0.7159], ["Cl", "2i", 0.1096, 0.5094, 0.6919], ["Cl", "2i", 0.3275, 0.764, 0.1325], ["Cl", "2i", 0.4076, 0.2047, 0.4172]], "relaxed_in": "r²SCAN+rVV10", "starting_structure": "a guess, made by putting other elements into another crystal's structure, with its cell estimated from like compounds, by learned potentials and a fit to DFT's volumes"}, "ground_state": {"method": "r²SCAN+rVV10", "program": "dft", "energy_above_hull_meV_per_atom": 22, "magnetic_order": "antiferromagnetic"}, "notes_on_the_results": {"notes": ["In 10²¹ V/m², Vzz comes out as −24.0 (asymmetry 0.77) at Cm. That isn't given as a value, since the f shell may be partly filled, and this calculation can't be relied on for which of its orbitals are filled.", "By Löwdin's projections, Cl1's p orbital along the axis of Vzz holds 1.89 electrons, and the two across it 1.79 each on average; Cl2's p orbital along the axis of Vzz holds 1.88 electrons, and the two across it 1.80 each on average; Cl4's p orbital along the axis of Vzz holds 1.88 electrons, and the two across it 1.80 each on average. These counts move charge from anions to cations, so they compare only between sites with like neighbours, and to about 0.03 electron. In our tests an imbalance of under 0.2 electron followed the gradient poorly.", "Where the asymmetry is near 1, Vzz's sign and axis say little."]}, "run_times": {"this_property": ["r²SCAN+rVV10 single point with electric field gradients (12 atoms, 120 k-points, spin-polarised): 82 s on 16 vCPUs (Intel Xeon).", "r²SCAN+rVV10 single point (12 atoms, 120 k-points, spin-polarised): 98 s on 16 vCPUs (Intel Xeon).", "Together these used 48 vCPU-minutes."]}}